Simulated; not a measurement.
{"material": "amorphous Ti₆₄Si₃₆ oxide", "nominal_atomic_percent": {"O": 66.67, "Si": 12.0, "Ti": 21.33}, "how_its_cells_were_made": "The learned potential PET-MAD-S 1.6 cooled 6 melts of about 100 atoms (starting temperature 3400 to 3900 K) at 76 to 87 K/ps, with its pressure corrected to DFT's, to 45% of their starting temperature, and then to 300 K in a few ps. VASP, in r²SCAN+rVV10 without spin, then relaxed each glass's atoms and volume at 0 K. Springs kept the hot anions from pairing. So fast a quench leaves more disorder than a real glass has, and the composition may really crystallise or unmix.", "cell": "Number 4 of 6. One cell's values scatter about the glass's.", "atoms_in_the_cell": {"O": 66, "Si": 12, "Ti": 21}, "structure": {"method": "A learned potential's quench, last relaxed in r²SCAN+rVV10 by our DFT code.", "cubic_cell_side_angstrom": 10.745, "positions_angstrom": {"O": [[2.43, 3.73, 6.64], [9.83, 1.14, 4.79], [4.02, 2.06, 4.49], [2.71, 10.44, 4.59], [0.73, 6.88, 0.77], [2.84, 7.74, 4.03], [1.75, 2.14, 0.76], [3.3, 6.2, 7.05], [7.42, 8.15, 1.89], [10.52, 1.25, 2.18], [0.77, 7.48, 8.96], [4.66, 6.54, 10.66], [7.81, 10.15, 0.28], [3.45, 5.52, 1.93], [8.29, 10.42, 2.97], [5.95, 6.02, 3.42], [6.24, 2.85, 3.1], [8.04, 4.57, 6.94], [3.81, 2.07, 8.94], [2.37, 5.21, 10.22], [5.73, 1.36, 10.57], [7.61, 4.26, 1.13], [9.89, 9.19, 1.12], [6.11, 3.29, 8.83], [9.09, 7.12, 7.55], [3.48, 5.21, 4.62], [4.9, 8.44, 2.89], [3.56, 8.25, 9.06], [0.32, 6.84, 6.08], [4.52, 3.83, 0.13], [7.3, 9.1, 8.53], [1.77, 2.05, 3.46], [10.28, 8.95, 4.61], [1.51, 10.07, 10.4], [4.17, 8.95, 6.27], [7.56, 5.49, 9.52], [5.96, 7.0, 7.84], [5.95, 0.16, 4.09], [8.73, 3.4, 3.48], [9.76, 2.35, 7.09], [8.54, 6.16, 4.86], [1.31, 9.12, 2.57], [7.98, 0.73, 8.54], [0.82, 2.1, 8.64], [3.53, 0.27, 2.4], [0.41, 3.91, 2.16], [7.24, 8.4, 4.39], [8.54, 7.64, 10.24], [8.73, 3.18, 9.67], [5.11, 4.43, 6.42], [5.42, 9.14, 10.72], [10.15, 0.92, 10.39], [9.88, 9.7, 7.88], [9.96, 5.11, 0.01], [5.33, 1.83, 6.68], [7.99, 1.82, 1.43], [7.36, 2.49, 5.6], [8.01, 10.25, 6.14], [1.54, 9.01, 6.45], [2.97, 0.48, 7.05], [8.94, 6.17, 2.28], [3.07, 8.42, 0.96], [5.15, 10.64, 8.4], [0.23, 4.87, 8.21], [10.47, 4.14, 5.65], [0.58, 6.42, 3.46]], "Si": [[5.04, 2.67, 9.88], [8.42, 4.55, 10.49], [3.54, 4.84, 6.2], [7.62, 3.13, 2.32], [3.03, 1.09, 3.71], [8.4, 8.66, 0.69], [3.76, 5.24, 0.35], [4.19, 8.1, 10.54], [2.86, 9.88, 6.13], [8.29, 10.08, 7.71], [0.91, 2.4, 2.14], [4.32, 1.1, 7.71]], "Ti": [[4.12, 6.34, 3.4], [4.33, 7.62, 7.54], [9.07, 10.25, 4.65], [1.0, 8.74, 0.86], [0.69, 3.46, 7.22], [7.59, 6.77, 3.41], [6.28, 10.5, 9.82], [0.11, 8.17, 7.45], [6.52, 9.4, 3.16], [7.62, 7.12, 8.7], [6.49, 3.51, 7.08], [1.23, 1.09, 10.14], [9.39, 5.65, 6.29], [9.12, 0.48, 1.39], [9.16, 2.76, 5.18], [0.96, 7.75, 4.54], [10.59, 5.65, 1.98], [9.47, 1.83, 8.84], [3.22, 9.22, 2.74], [5.81, 1.84, 4.6], [0.72, 5.84, 9.79]]}}, "density": {"method": "The volume that VASP's r²SCAN+rVV10 gave after the learned potential's quench.", "known_error": "It was 4% from the measured density (root mean square) in 45 oxide glasses and dense films.", "g_per_cm3": 3.21}, "thermal_conductivity": {"method": "Calculated by the harmonic theory of Allen and Feldman, in r²SCAN+rVV10 without spin, by our plane-wave PAW DFT code. That relaxed the cell's atoms again at its volume, to 0.003 eV/Å, and found its force constants by perturbation theory, at 500 eV and Γ. They were interpolated to 4×4×4 wavevectors, with the long-ranged forces of the Born charges. A mode's diffusivity sums its couplings to the others by the heat flux, and we gave that sum's delta function a Gaussian's standard deviation of 1.3 meV, which is four spacings of the lower half of the modes. The modes have Bose–Einstein statistics, and the structure is frozen at every temperature. Anharmonicity, the long free paths of sound waves, any electrons' heat and a film's interfaces are left out.", "known_error": "It usually reads low, and it failed its check on films. For about 55 bulk oxide glasses at room temperature, it gave a median 0.8 of the measured value, and 0.65 to 1.1 for eight in ten. About a quarter of those were measured as diffusivities, which we multiplied by our own heat capacities. For 19 oxide and nitride films the median was 0.8 too, but that range was 0.5 to 1.6, and it predicted the changes between one laboratory's films no better than assuming none. In–Zn and In–Ga–Zn oxides read 0.45 to 0.75, and no oxide of Hf or Zr could be checked. Other temperatures are nearly unchecked, and the cold values can be much lower still, as Si₃N₄'s was at 100 K.", "at_300_k_w_per_m_k": 1.0, "along_x_y_and_z_at_300_k_w_per_m_k": [0.953, 1.08, 0.978], "by_temperature_w_per_m_k": {"100 K": 0.49, "150 K": 0.686, "200 K": 0.825, "250 K": 0.927, "300 K": 1.0, "400 K": 1.11, "500 K": 1.17, "600 K": 1.21}}, "dielectric_response": {"method": "Perturbation theory in r²SCAN+rVV10 by our DFT code, on a shifted 2×2×2 mesh, with the ions' part from the harmonic modes at Γ. One soft mode can dominate that part in a cell.", "known_error": "These weren't themselves checked against measurements. In 356 oxide cells both constants were a median 2% above those of a method in VASP, whose static constant erred by about 25% against measured oxides. That one was 1.6 to 1.8 times too high for five of nine films with much La or Zr, and only 0.4 to 0.6 of the four highest measured constants, those of Nb₂O₅, SrTa₂O₆, LaLuO₃ and a bismuth borate.", "electronic_dielectric_constant": 3.9, "static_dielectric_constant": 12.3, "mean_born_charges_e": {"O": -2.21, "Si": 3.92, "Ti": 4.71}}, "run_times": ["r²SCAN+rVV10 relaxation, perturbation theory with a field and Allen–Feldman sums in our DFT code (99 atoms): 442 s on 16 vCPUs (AMD EPYC)."]}